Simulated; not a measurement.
{"formula": "Pd13Al2", "space_group": "P-1", "property": "plasma frequency and Fermi velocity", "method": {"name": "r²SCAN", "program": "The DFT code and BoltzTraP2 26.3.1", "known_error": "In our tests on 28 metals, its plasma frequencies missed the measured ones by 13% in the median and were mostly too high, most of all in the magnets Fe and FeSn, at 1.7 and 2.6 times the measured."}, "notes": ["The sums over the Fermi surface are at 300 K, without spin–orbit coupling. The plasma frequency is Drude's, unscreened. All electrons are taken to have one mean free path λ, which isn't calculated. Correlations that make electrons heavier are left out."], "caution": "Some of these results are doubtful; see the notes after them.", "values": {"plasma_frequency_eV": 3.72, "rms_fermi_velocity_1e5_m_per_s": 2.57, "resistivity_times_mean_free_path_1e-16_ohm_m2": 11.7, "lowest_plasma_frequency_eV": 3.3, "highest_plasma_frequency_eV": 4.17, "resistivity_times_mean_free_path_along_best_axis_1e-16_ohm_m2": 9.62, "resistivity_times_mean_free_path_along_worst_axis_1e-16_ohm_m2": 14.5}, "structure": {"cell": {"a": 6.007, "b": 6.241, "c": 6.751, "alpha": 67.96, "beta": 70.14, "gamma": 83.78}, "sites": [["Pd", "1a", 0, 0, 0], ["Pd", "2i", 0.0669, 0.7306, 0.4004], ["Pd", "2i", 0.1868, 0.2178, 0.1871], ["Pd", "2i", 0.267, 0.9357, 0.5934], ["Pd", "2i", 0.3186, 0.6639, 0.9962], ["Pd", "2i", 0.4045, 0.4019, 0.3943], ["Pd", "2i", 0.4622, 0.1362, 0.8019], ["Al", "2i", 0.1449, 0.466, 0.7806]], "relaxed_in": "r²SCAN", "starting_structure": "a calculated one from the Alexandria database"}, "ground_state": {"method": "r²SCAN", "program": "dft", "energy_above_hull_meV_per_atom": 19, "magnetic_order": "none"}, "notes_on_the_results": {"notes": ["The plasma frequency is 4.17 eV at 11° from [1−10], 3.64 at 8° from the normal to the ab plane and 3.30 at 12° from [110], with a root mean square of 3.72. On their own k-mesh, these sums have 1.18 states per eV and atom at the Fermi level.", "The resistivity times λ is 9.62 × 10⁻¹⁶ Ω m² at 13° from [1−10], 12.1 at 12° from the normal to the ab plane and 14.5 at 15° from [110], with a harmonic mean of 11.7.", "These figures aren't quite converged: between the two densest k-meshes that were used, the lowest, the middle and the highest plasma frequency differ by 0.13, 0.11 and 0.11 eV, and their root mean square by 3%.", "A check of the slopes at some points suggests that the interpolation makes the plasma frequency about 3% too low."]}, "run_times": {"this_property": ["r²SCAN single point with band energies, 32 runs (15 atoms, 245 k-points): from 30 s (bands at 616 k-points) to 58 s (bands at 320 k-points) on 16 vCPUs (AMD EPYC), summing to 22 min.", "BoltzTraP2, band interpolation and Boltzmann transport, 3 runs (15 atoms): from 9 s (12 bands, 182 irreducible k-points) to 17 s (13 bands, 1,321 irreducible k-points) on 4 vCPUs (AMD EPYC), summing to 37 s.", "BoltzTraP2, band interpolation and Boltzmann transport, 2 runs (15 atoms, 13 bands): 32 s (3,698 irreducible k-points) and 4.8 min (10,696 irreducible k-points) on 32 vCPUs (AMD EPYC).", "Together these used 8.9 vCPU-hours."]}}